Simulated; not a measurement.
{"formula": "Hf3TaRu2", "space_group": "P4/mmm", "property": "electric field gradients and quadrupole couplings", "method": {"name": "r²SCAN", "program": "dft", "known_error": "In our tests on 74 crystals, 83 quadrupole couplings of various elements lay typically 10% from the measured ones, and within 25% four times in five, though small ones can be far off."}, "notes": ["Spin–orbit coupling is left out, which can move the gradients at and beside Hf and Ta. In our tests it moved some heavy elements' by next to nothing, and Bi's in Bi₂Se₃ by over half."], "caution": "Some of these results are doubtful; see the notes after them.", "values": {"sites": null}, "structure": {"cell": {"a": 3.226, "c": 10.304}, "sites": [["Hf", "1a", 0, 0, 0], ["Hf", "2g", 0, 0, 0.3136], ["Ta", "1d", 0.5, 0.5, 0.5], ["Ru", "2h", 0.5, 0.5, 0.1562]], "relaxed_in": "r²SCAN", "starting_structure": "a calculated one from the Alexandria database"}, "ground_state": {"method": "r²SCAN", "program": "dft", "energy_above_hull_meV_per_atom": 52, "magnetic_order": "none"}, "notes_on_the_results": {"notes": ["The gradients are for atoms at rest. Vzz is the tensor's principal value of largest size, in 10²¹ V/m², and η its asymmetry. C_Q is the size of eQVzz/h, for ¹⁷⁷Hf, which has spin 7/2 and Q = +3370 mb (Stone, IAEA, INDC(NDS)-0833, 2021). A site's number counts its element's sites in the structure's order. None is given as a value, since a gradient at Hf didn't settle.", "At Hf1, Vzz = +0.63 along c and η = 0, so ¹⁷⁷Hf has C_Q = 51.0 MHz and its highest NQR line at 10.9 MHz. A coarser mesh of k-points changes it by 15%.", "The gradient at Hf2 didn't settle, since its Vzz of about +0.08 changes by 0.13 on a coarser mesh of k-points.", "Vzz at other sites: Ta +17.3, Ru −0.63.", "At another element's site that isn't called unsure, a coarser mesh of k-points may change the gradient by up to a quarter, or by 0.04 × 10²¹ V/m² where it is small."]}, "run_times": {"this_property": ["r²SCAN single point with electric field gradients (6 atoms, 3,610 k-points): 16 s on 16 vCPUs (AMD EPYC).", "r²SCAN single point with electric field gradients (6 atoms, 1,800 k-points): 28 s on 4 vCPUs (AMD EPYC).", "Together these used 6.1 vCPU-minutes."]}}